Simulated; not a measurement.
{"formula": "SrTe3O8", "space_group": "P4_2/m", "property": "Raman spectrum", "method": {"name": "harmonic modes at Γ, from force constants, Born charges and Raman tensors by perturbation theory in r²SCAN, with Placzek's formula for a powder's areas at 532 nm and 300 K, off resonance", "program": "The DFT code, with our own scripts for the modes, their symmetries and their areas", "known_error": "In our tests on 40 insulators, half of 110 measured Raman lines were met within 1.4%, and nine in ten within 7%; the line of largest area was the one that is measured strongest in 8 of 10 crystals (whose spectra we took from memory), and no efficiency was set against a measured one."}, "notes": ["Strongest means of largest area. Widths aren't calculated, and a narrow line may stand taller.", "Only a few kinds of bond are examined in naming a mode's motion, so it may also stretch others.", "The values leave out spin–orbit coupling.", "The remaining notes are on the crystal's structure and ground state.", "The gap in r²SCAN is typically 20 to 30% too narrow, by our tests."], "caution": "Some of these results are doubtful; see the notes after them.", "values": {"lines_allowed_by_symmetry": 26, "strongest_line_cm-1": 723, "strongest_line_percent_of_area": 33, "strongest_line_efficiency_1e-9_per_cm_per_sr": 780, "total_efficiency_1e-9_per_cm_per_sr": 2300, "lines": [{"frequency_cm-1": 43, "symmetry": "Eg", "area_percent_of_strongest": null, "kinetic_energy_and_motion": "Sr 71%, O 24%"}, {"frequency_cm-1": 89, "symmetry": "Bg", "area_percent_of_strongest": 11, "kinetic_energy_and_motion": "Te 64%, O 30%"}, {"frequency_cm-1": 139, "symmetry": "Ag", "area_percent_of_strongest": 17, "kinetic_energy_and_motion": "Te 97%"}, {"frequency_cm-1": 143, "symmetry": "Eg", "area_percent_of_strongest": 8, "kinetic_energy_and_motion": "Te 72%, O 25%"}, {"frequency_cm-1": 162, "symmetry": "Eg", "area_percent_of_strongest": 4, "kinetic_energy_and_motion": "O 56%, Sr 24%, Te 19%"}, {"frequency_cm-1": 208, "symmetry": "Bg", "area_percent_of_strongest": "<1", "kinetic_energy_and_motion": "Sr 72%, Te 22%"}, {"frequency_cm-1": 211, "symmetry": "Ag", "area_percent_of_strongest": 14, "kinetic_energy_and_motion": "O 97%"}, {"frequency_cm-1": 229, "symmetry": "Bg", "area_percent_of_strongest": 6, "kinetic_energy_and_motion": "O 62%, Sr 20%, Te 18%"}, {"frequency_cm-1": 266, "symmetry": "Ag", "area_percent_of_strongest": 33, "kinetic_energy_and_motion": "Te 89%"}, {"frequency_cm-1": 269, "symmetry": "Eg", "area_percent_of_strongest": 4, "kinetic_energy_and_motion": "O 97%"}, {"frequency_cm-1": 278, "symmetry": "Bg", "area_percent_of_strongest": 1, "kinetic_energy_and_motion": "Te 87%"}, {"frequency_cm-1": 346, "symmetry": "Eg", "area_percent_of_strongest": "<1", "kinetic_energy_and_motion": "O 99%"}, {"frequency_cm-1": 399, "symmetry": "Eg", "area_percent_of_strongest": 2, "kinetic_energy_and_motion": "O 100%"}, {"frequency_cm-1": 435, "symmetry": "Bg", "area_percent_of_strongest": 3, "kinetic_energy_and_motion": "O 98%"}, {"frequency_cm-1": 436, "symmetry": "Ag", "area_percent_of_strongest": 18, "kinetic_energy_and_motion": "O 99%"}, {"frequency_cm-1": 443, "symmetry": "Ag", "area_percent_of_strongest": 8, "kinetic_energy_and_motion": "O 94%"}, {"frequency_cm-1": 456, "symmetry": "Bg", "area_percent_of_strongest": "<1", "kinetic_energy_and_motion": "O 95%"}, {"frequency_cm-1": 485, "symmetry": "Eg", "area_percent_of_strongest": 4, "kinetic_energy_and_motion": "O 99%; stretches Te–O"}, {"frequency_cm-1": 526, "symmetry": "Ag", "area_percent_of_strongest": 4, "kinetic_energy_and_motion": "O 99%; stretches Te–O"}, {"frequency_cm-1": 543, "symmetry": "Bg", "area_percent_of_strongest": 3, "kinetic_energy_and_motion": "O 100%; stretches Te–O"}, {"frequency_cm-1": 613, "symmetry": "Ag", "area_percent_of_strongest": 35, "kinetic_energy_and_motion": "O 99%; stretches Te–O"}, {"frequency_cm-1": 629, "symmetry": "Bg", "area_percent_of_strongest": "<1", "kinetic_energy_and_motion": "O 98%; stretches Te–O"}, {"frequency_cm-1": 662, "symmetry": "Ag", "area_percent_of_strongest": 17, "kinetic_energy_and_motion": "O 98%; stretches Te–O"}, {"frequency_cm-1": 672, "symmetry": "Bg", "area_percent_of_strongest": 4, "kinetic_energy_and_motion": "O 100%; stretches Te–O"}, {"frequency_cm-1": 723, "symmetry": "Ag", "area_percent_of_strongest": 100, "kinetic_energy_and_motion": "O 100%; stretches Te–O"}, {"frequency_cm-1": 726, "symmetry": "Bg", "area_percent_of_strongest": 4, "kinetic_energy_and_motion": "O 99%; stretches Te–O"}], "optical_modes_by_where_symmetry_allows_them": {"Raman": "9Ag + 10Bg + 7Eg", "infrared": "7Au + 11Eu", "neither Raman nor infrared": "7Bu"}, "mean_electronic_permittivity": 4.71}, "structure": {"cell": {"a": 6.87, "c": 6.776}, "sites": [["Sr", "2e", 0, 0, 0.25], ["Te", "2c", 0, 0.5, 0], ["Te", "4j", 0.436, 0.2169, 0], ["O", "4j", 0.119, 0.2453, 0], ["O", "4j", 0.3231, 0.9541, 0], ["O", "8k", 0.1852, 0.5901, 0.1947]], "relaxed_in": "r²SCAN", "starting_structure": "a measured one from the Crystallography Open Database"}, "ground_state": {"method": "r²SCAN", "program": "dft", "energy_above_hull_meV_per_atom": 0, "magnetic_order": "none"}, "notes_on_the_results": {"notes": ["Its lines under 50 cm⁻¹ aren't counted among the strongest, in the shares or in the efficiencies. They lie close to the laser's own line, and their areas go nearly as the inverse square of an unsure frequency. As calculated, and in percent of the strongest line above 50 cm⁻¹, the area is 20 at 43 cm⁻¹.", "In the vibration at 723 cm⁻¹, with the largest move of an atom taken as 0.1 Å, the first-order changes of length include −0.09 to +0.10 Å for Te–O (1.93 to 2.19 Å long, and changing most at 1.93) and −0.04 to −0.01 Å for Sr–O (2.53 to 2.81 Å long, and changing most at 2.53).", "For the three strongest lines above 50 cm⁻¹, the sites with at least 15% of the kinetic energy are: O3 (63%) and O1 (33%) in the Ag line at 723 cm⁻¹; O2 (72%) and O3 (16%) in the Ag line at 613 cm⁻¹; Te2 (89%) in the Ag line at 266 cm⁻¹. An element's sites are numbered in the structure's order.", "In its harmonic spectrum, by frozen waves, a mode at Γ or on the zone's boundary is too soft, beside the calculation's noise, to be sure of its frequency or that it's real."]}, "run_times": {"this_property": ["r²SCAN DFPT Γ-point phonons, permittivity and Born charges with their ground state (24 atoms, 36 k-points, further k-points of its own for the field's response): 92 s on 16 vCPUs (AMD EPYC).", "r²SCAN DFPT Raman tensors and χ⁽²⁾ with their ground state (24 atoms, 3×3×3 k-mesh, 6×6×6 k-mesh for the density and further k-points of its own for the field's response): 4.3 min on 16 vCPUs (AMD EPYC).", "Together these used 93 vCPU-minutes."]}}